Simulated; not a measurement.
{"formula": "Ca4Zn2In", "space_group": "R-3m", "property": "relaxed structure and formation energy", "method": {"name": "r²SCAN", "program": "dft", "known_error": "On alloys and other crystals with few anions or none in our tests, it missed measured formation enthalpies by 0.05 eV per atom and volumes by 1.5% on average. Its competing phases and elements may have used any of our builds. Put on one zero, their energies agreed within 0.13 meV per atom in nine of ten, but about one magnetic run in fifty ended in another state."}, "notes": ["A learned potential took the relaxation's first steps, and DFT finished it. No distortion of lower symmetry was looked for, except any that an order of spins or orbitals brings, so the crystal may be unstable against one.", "The hull is built from a list of measured and predicted phases of these elements, in the same method. Most of those were relaxed by a learned potential and then loosely by DFT, which in a few left the potential's cell as it was.", "The states at the Fermi level are averaged over about 0.1 eV.", "A label such as Ca1 counts that element's sites, in the structure's order.", "The formation energy is relative to fcc Ca, hcp Zn and tetragonal In.", "Our list of phases has no other structure of this formula, so none was compared."], "values": {"formation_energy_eV_per_atom": -0.266, "energy_above_hull_meV_per_atom": 94, "cohesive_energy_eV_per_atom": 2.22, "band_gap_eV": 0.0, "states_at_fermi_level_per_eV_per_atom": 0.7, "unenhanced_sommerfeld_coefficient_mJ_per_K2_per_mol_of_atoms": 1.65, "density_g_per_cm3": 3.34, "volume_Å3_per_atom": 28.87, "magnetic_order": "none", "dimensions_of_bonding": 3, "is_polar": false, "nearest_neighbours_Å": {"Ca–Zn": 3.14, "Ca–In": 3.25}, "neighbours": {"Ca1": "4 Zn (1 at 3.21 and 3 at 3.25 Å), 1 In at 3.26 Å and 6 Ca (3 at 3.63 and 3 at 3.67 Å)", "Ca2": "4 Zn (3 at 3.14 and 1 at 3.24 Å), 3 In at 3.25 Å and 3 Ca at 3.67 Å", "Zn": "8 Ca at 3.14 to 3.25 Å", "In": "8 Ca (6 at 3.25 and 2 at 3.26 Å)"}, "shortest_distances_of_other_pairs_Å": {"Zn–In": 3.65}, "lowest_mixture_of_other_formulas": [{"formula": "Ca8In3", "space_group": "P-1", "share_of_atoms": 0.524, "formation_energy_eV_per_atom": -0.423, "structure_is_from": "the Materials Project"}, {"formula": "CaZn2", "space_group": "Imma", "share_of_atoms": 0.286, "formation_energy_eV_per_atom": -0.318, "structure_is_from": "the Materials Project"}, {"formula": "CaZn", "space_group": "Pnma", "share_of_atoms": 0.191, "formation_energy_eV_per_atom": -0.252, "structure_is_by_analogy": true}], "energy_above_that_mixture_meV_per_atom": 94}, "structure": {"cell": {"a": 5.233, "c": 25.562}, "sites": [["Ca", "6c", 0, 0, 0.1275], ["Ca", "6c", 0, 0, 0.3796], ["Zn", "6c", 0, 0, 0.2529], ["In", "3a", 0, 0, 0]], "relaxed_in": "r²SCAN", "before_relaxation": {"source": "a calculated one from the Alexandria database", "space_group": "R-3m", "cell": {"a": 5.261, "c": 25.743}, "sites": [["Ca", "6c", 0, 0, 0.1274], ["Ca", "6c", 0, 0, 0.3795], ["Zn", "6c", 0, 0, 0.2534], ["In", "3a", 0, 0, 0]]}}, "notes_on_the_results": {"notes": ["No lower state came from starting with parallel or opposed spins."]}, "run_times": {"relaxation_and_ground_state": ["The learned potential PET-MAD, first guess at the structure, which DFT may not use (7 atoms): 12 s on 4 vCPUs (AMD EPYC).", "r²SCAN single point, 9 runs: from 7 s (7 atoms, 196 k-points, light settings) to 20 s (14 atoms, 98 k-points, spin-polarised, light settings) on 4 vCPUs (AMD EPYC), summing to 2.1 min.", "r²SCAN single point, 2 runs (14 atoms, 100 k-points, spin-polarised, light settings): 13 to 33 s each on 16 vCPUs (AMD EPYC).", "r²SCAN relaxation (7 atoms, 196 k-points, 5 steps): 14 s on 4 vCPUs (AMD EPYC).", "r²SCAN single point with band energies (7 atoms, 256 k-points, bands at 150 k-points): 7 s on 16 vCPUs (AMD EPYC).", "Together these used 24 vCPU-minutes."]}}